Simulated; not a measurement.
{"formula": "SrBiBS4", "space_group": "C2/m", "property": "Seebeck coefficient against doping and temperature", "of": {"carriers": "holes"}, "method": {"name": "Boltzmann equation at a constant relaxation time, on HSE06's bands with spin–orbit coupling, as our own script fitted them to its levels and r²SCAN's", "program": "The DFT code and BoltzTraP2 26.3.1", "known_error": "In our only tests with gaps over 1 eV in r²SCAN, on three oxides and TiCoSb, whose gaps reach 2.2 eV, it fell short of all 14 measured coefficients, typically by a third."}, "notes": ["BoltzTraP2 interpolated the bands from 430 k-points that symmetry leaves distinct, and misses further points near the edges by about 1 meV.", "Each mass is that of one parabolic band with as many holes and the same conductivity or Seebeck coefficient.", "The values without an axis are for grains of all orientations side by side. In so low a symmetry the axes are the conductivity's principal ones, which are found anew at each doping and temperature.", "While one sign of carrier conducts, the coefficient depends on how the relaxation time changes with energy, and not on its length. The second set of values has scattering in proportion to the density of states, which in doped crystals missed measurements by more, nearly always falling short, and sometimes had the wrong sign.", "The highest power factor is sought among the dopings of 10¹⁷ to 10²¹ per cm³ that give the coefficient the carriers' own sign, and leave the Fermi level within 0.5 eV of the gap.", "Doping only moves the Fermi level in the static crystal's bands, which is crude at 10²¹ per cm³. Phonon drag and polarons are left out, and whether the crystal can be so doped or so heated isn't calculated.", "The remaining notes are on the crystal's structure and ground state.", "Without spin–orbit coupling, the gap in r²SCAN+rVV10 of a compound of Pb, Bi or Po can be far wider than the real one, as it is in PbTe and Bi₂Te₃.", "With spin–orbit coupling a gap in r²SCAN+rVV10 is usually too narrow, so it needn't be nearer the real one than the gap without."], "values": {"net_doping_per_cm3": [1e+18, 1e+19, 1e+20, 1e+21], "seebeck_coefficient_microvolt_per_K": {"300 K": [484, 289, 121, 39], "600 K": [585, 388, 202, 72], "900 K": [648, 450, 258, 98]}, "seebeck_coefficient_with_scattering_by_density_of_states_microvolt_per_K": {"300 K": [422, 230, 68, -29], "600 K": [515, 318, 132, -4], "900 K": [573, 375, 183, 22]}, "seebeck_coefficient_by_axis_microvolt_per_K": {"best conducting": {"300 K": [485, 290, 122, 29], "600 K": [584, 387, 200, 58], "900 K": [642, 444, 251, 83]}, "second": {"300 K": [481, 286, 117, 45], "600 K": [582, 385, 200, 78], "900 K": [649, 451, 260, 106]}, "third": {"300 K": [486, 291, 124, 99], "600 K": [610, 413, 233, 137], "900 K": [699, 502, 313, 157]}}, "conductivity_over_relaxation_time_1e18_per_ohm_m_s": {"300 K": [0.041, 0.41, 3.7, 20], "600 K": [0.033, 0.33, 3.0, 18], "900 K": [0.025, 0.25, 2.4, 16]}, "conductivity_over_relaxation_time_by_axis_1e18_per_ohm_m_s": {"best conducting": {"300 K": [0.076, 0.75, 6.8, 37], "600 K": [0.061, 0.61, 5.6, 32], "900 K": [0.046, 0.46, 4.3, 27]}, "second": {"300 K": [0.041, 0.41, 3.6, 19], "600 K": [0.032, 0.32, 2.9, 18], "900 K": [0.024, 0.24, 2.3, 16]}, "third": {"300 K": [0.0065, 0.065, 0.58, 4.6], "600 K": [0.0057, 0.056, 0.53, 5.0], "900 K": [0.0052, 0.052, 0.51, 4.9]}}, "fermi_level_below_the_valence_band_top_eV": {"300 K": [-0.08, -0.02, 0.07, 0.26], "600 K": [-0.23, -0.11, 0.03, 0.24], "900 K": [-0.4, -0.22, -0.04, 0.21]}, "conductivity_mass_in_electron_masses": {"300 K": [0.68, 0.69, 0.77, 1.4], "600 K": [0.85, 0.86, 0.93, 1.5], "900 K": [1.1, 1.1, 1.2, 1.8]}, "seebeck_mass_in_electron_masses": {"300 K": [0.93, 0.93, 0.98, 1.3], "600 K": [1.0, 1.0, 1.1, 1.2], "900 K": [1.1, 1.1, 1.1, 1.2]}, "highest_power_factor_over_relaxation_time_1e10_W_per_m_K2_s": {"300 K": 5.4, "600 K": 13, "900 K": 20}, "doping_at_that_power_factor_per_cm3": {"300 K": 8e+19, "600 K": 2e+20, "900 K": 3e+20}, "seebeck_coefficient_at_that_power_factor_microvolt_per_K": {"300 K": 137, "600 K": 152, "900 K": 166}, "gap_of_these_bands_eV": 2.07}, "structure": {"cell": {"a": 14.269, "b": 6.168, "c": 7.489, "beta": 102.11}, "sites": [["Sr", "4i", 0.1836, 0, 0.1862], ["Bi", "4i", 0.4605, 0, 0.2421], ["B", "4i", 0.1058, 0, 0.6533], ["S", "4i", 0.0343, 0, 0.8241], ["S", "4i", 0.3383, 0, 0.9432], ["S", "8j", 0.1411, 0.2518, 0.5661]], "relaxed_in": "r²SCAN+rVV10", "starting_structure": "a calculated one, made by putting other elements into a structure from the Materials Project or the Crystallography Open Database and relaxing it with the learned potential PET-OMat"}, "ground_state": {"method": "r²SCAN+rVV10", "program": "dft", "energy_above_hull_meV_per_atom": 19, "magnetic_order": "none"}, "notes_on_the_results": {"notes": ["The bands are r²SCAN's, corrected by a fit to HSE06's own levels at 36 k-points. Near the edges the fit misses a point that is left out of it by about 3 meV, on average.", "The bands have a gap of 2.07 eV, against a gap of 1.67 eV in r²SCAN with spin–orbit coupling.", "Within 0.3 eV of their top, the valence bands have maxima at the zone-boundary point k = (1, 0, 0) (one valley) and at the zone-boundary point k = (0.5, 0.5, 0) (2 valleys, 0.26 eV lower). Here k is in the reciprocal axes of the conventional cell. Valleys with a barrier of under 15 meV between them count as one."]}, "run_times": {"this_property": ["r²SCAN single point, 2 runs (14 atoms): 11 s (36 k-points) and 19 s (120 k-points) on 4 vCPUs (AMD EPYC).", "r²SCAN single point with band energies (14 atoms, 36 k-points, bands at 78 k-points): 8 s on 16 vCPUs (AMD EPYC).", "r²SCAN single point with band energies (14 atoms, 36 k-points, bands at 20 k-points): 13 s on 4 vCPUs (AMD EPYC).", "r²SCAN+SOC single point with band energies, 6 runs (14 atoms, 36 k-points): from 18 s (bands at 6 k-points) to 51 s (bands at 86 k-points) on 16 vCPUs, summing to 3.9 min.", "Gaussian-process model of a hybrid's correction to the bands, 3 runs: 2 s each on 4 vCPUs (Intel Xeon), summing to 6 s.", "HSE06+SOC single point with band energies, 2 runs (14 atoms, 15 k-points, light settings): 1.8 min (bands at 12 k-points) and 3.7 min (bands at 18 k-points) on 16 vCPUs (Intel Xeon).", "BoltzTraP2, band interpolation and Boltzmann transport (14 atoms, 10 bands, 430 irreducible k-points): 7 s on 4 vCPUs (Intel Xeon).", "BoltzTraP2, band interpolation and search for valleys (14 atoms, 10 bands, 430 irreducible k-points): 4 s on 4 vCPUs (Intel Xeon).", "Together these used 2.6 vCPU-hours."]}}